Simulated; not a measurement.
{"material": "WS₂ on Sb₂Te₂Se", "family": "stacked monolayers of unlike semiconductors", "design": {"first": "Sb2Te2Se", "second": "WS2"}, "what": "The band offsets of one monolayer on another. The barrier for an electron is the second sheet's conduction edge less the first's, and for a hole the first's valence edge less the second's. Where a sheet's two faces are of different elements, the one named last faces the other sheet. A polar sheet's free structure may be given either way up. No sheet's stability was tested. Structures are Cartesian, in Å.", "method": "Each free sheet is relaxed in r²SCAN+rVV10 within its structure type, after a rough relaxation in PBEsol. Its band edges against the vacuum are HSE06's, with r²SCAN's shift by spin–orbit coupling. A slightly strained common cell, relaxed in r²SCAN+rVV10, adds the dipole that joining makes. It stands for a twisted or incommensurate stack, on which the spacing and binding depend. The sheets' mixing of states and screening of each other are left out, as are excitons, and an alloy is one ordered cell. All is in VASP, without spin polarisation.", "check_against_measurements": {"summary": "No barrier for electrons was scored against a measurement in this family. Five between dichalcogenides of Mo, W or Pt were missed by 0.07 eV on average (Baranowski 2017, Li 2021, Catanzaro 2023, Zhao 2024, Zhang 2025). The one that was found for another sheet, from MoS₂ into BN, is converted from two measurements for holes that disagree (Xing 2020, Huberich 2026), and the calculation is 1.3 eV under their mean. The barrier for holes failed its check, mostly through doubtful measurements that it missed by up to 2.8 eV, as from WSe₂ into SnS₂ (Zribi 2019). It was 0.4 to 0.5 eV too small into BN from three dichalcogenides (Ulstrup 2019, Sushko 2020, Magorrian 2022), and 0.4 too large from MoSe₂ into PbI₂ (Xiao 2020). From WS₂ into GaS it is 0.97 eV, against 0.58 for stoichiometric GaS and 0.92 for a sulphur-poor film (Lu 2021). The least change below is a guess from those misses. No binding energy was checked.", "properties": {"barrier for electrons": {"bar": "unchecked", "least_change_taken_as_resolved": "0.6 eV"}}, "failed": {"barrier for holes": "an error in a change of 1.12 eV, against a bar of 0.35 and 1.07 for predicting no change, mostly through three doubtful measurements among nine"}}, "first": {"name": "Sb2Te2Se", "formula": "Sb2Te2Se", "structure_type": "five planes, like Bi₂Te₃", "edges_against_the_facing_vacuum_eV": {"r2SCAN": {"valence": -5.104, "conduction": -4.239}, "HSE06": {"valence": -5.261, "conduction": -4.224}, "HSE06_with_spin_orbit_shift": {"valence": -5.204, "conduction": -4.442}}, "edges_in_this_cell's_zone": ["0.13 Å⁻¹ from Γ", "Γ"], "gap_eV": 0.762, "least_direct_gap_eV": 0.949, "vacuum_rise_from_far_to_facing_side_eV": 0.0, "before_relaxing": {"symbols": ["Te", "Sb", "Se", "Sb", "Te"], "cell": [[4.245, 0.0, 0.0], [-2.1225, 3.676278, 0.0], [0.0, 0.0, 18.845763]], "positions": [[0.0, 0.0, 7.0], [0.0, 2.450852, 8.415], [2.1225, 1.225426, 9.422881], [0.0, 0.0, 10.430763], [0.0, 2.450852, 11.845763]]}, "relaxed": {"symbols": ["Te", "Sb", "Se", "Sb", "Te"], "cell": [[4.186684, 0.0, 0.0], [-2.093342, 3.625775, 0.0], [0.0, 0.0, 21.052656]], "positions": [[0.0, 0.0, 7.0], [0.0, 2.417183, 8.733736], [2.093342, 1.208592, 10.526328], [-0.0, 0.0, 12.31892], [0.0, 2.417183, 14.052656]]}}, "second": {"name": "WS2", "formula": "WS2", "structure_type": "trigonal prisms, like MoS₂", "edges_against_the_facing_vacuum_eV": {"r2SCAN": {"valence": -5.894, "conduction": -3.929}, "HSE06": {"valence": -6.093, "conduction": -3.777}, "HSE06_with_spin_orbit_shift": {"valence": -5.878, "conduction": -3.834}}, "edges_in_this_cell's_zone": ["K", "K"], "gap_eV": 2.044, "least_direct_gap_eV": 2.044, "vacuum_rise_from_far_to_facing_side_eV": -0.0, "before_relaxing": {"symbols": ["S", "W", "S"], "cell": [[3.1702, 0.0, 0.0], [-1.5851, 2.745474, 0.0], [0.0, 0.0, 17.166287]], "positions": [[0.0, 1.830316, 7.0], [0.0, 0.0, 8.583144], [0.0, 1.830316, 10.166287]]}, "relaxed": {"symbols": ["S", "W", "S"], "cell": [[3.173337, 0.0, 0.0], [-1.586668, 2.74819, 0.0], [0.0, 0.0, 17.126216]], "positions": [[-0.0, 1.832127, 7.0], [-0.0, 0.0, 8.563108], [-0.0, 1.832127, 10.126216]]}}, "alignment": "type I, with both carriers lowest in Sb₂Te₂Se", "barriers_from_first_into_second_eV": {"electron": 0.645, "hole": 0.638}, "stack": {"principal_strains": [[0.0013, 0.0013], [-0.0013, -0.0013]], "spacing_A": 3.539, "rigid_binding_meV_per_A2": 15.86, "rise_of_second_sheet_by_the_dipole_eV": 0.036, "before_relaxing": {"symbols": ["Te", "Sb", "Se", "Sb", "Te", "Te", "Sb", "Se", "Sb", "Te", "Te", "Sb", "Se", "Sb", "Te", "Te", "Sb", "Se", "Sb", "Te", "S", "W", "S", "S", "W", "S", "S", "W", "S", "S", "W", "S", "S", "W", "S", "S", "W", "S", "S", "W", "S"], "cell": [[8.384622, 0.0, 0.0], [-4.192311, 7.261295, 0.0], [0.0, 0.0, 27.670872]], "positions": [[0.0, 0.0, 7.0], [0.0, 2.420431, 8.733736], [2.096156, 1.210216, 10.526328], [0.0, 0.0, 12.31892], [0.0, 2.420431, 14.052656], [-2.096155, 3.630648, 7.0], [-2.096155, 6.051079, 8.733736], [0.0, 4.840864, 10.526328], [-2.096155, 3.630648, 12.31892], [-2.096155, 6.051079, 14.052656], [4.192311, 0.0, 7.0], [4.192311, 2.420431, 8.733736], [6.288467, 1.210216, 10.526328], [4.192311, 0.0, 12.31892], [4.192311, 2.420431, 14.052656], [2.096156, 3.630648, 7.0], [2.096156, 6.051079, 8.733736], [4.192311, 4.840864, 10.526328], [2.096156, 3.630648, 12.31892], [2.096156, 6.051079, 14.052656], [4.502311, 2.590431, 20.670872], [5.101213, 4.319311, 19.107764], [4.502311, 2.590431, 17.544656], [0.908902, 6.739743, 20.670872], [5.700114, 1.207328, 19.107764], [0.908902, 6.739743, 17.544656], [1.507803, 3.627759, 20.670872], [2.106705, 5.356639, 19.107764], [1.507803, 3.627759, 17.544656], [2.106705, 0.515776, 20.670872], [2.705606, 2.244656, 19.107764], [2.106705, 0.515776, 17.544656], [-1.486704, 4.665087, 20.670872], [-0.887803, 6.393967, 19.107764], [-1.486704, 4.665087, 17.544656], [7.496819, 1.553103, 20.670872], [-0.288902, 3.281984, 19.107764], [7.496819, 1.553103, 17.544656], [3.90341, 5.702415, 20.670872], [0.31, 0.17, 19.107764], [3.90341, 5.702415, 17.544656]]}, "relaxed": {"symbols": ["Te", "Sb", "Se", "Sb", "Te", "Te", "Sb", "Se", "Sb", "Te", "Te", "Sb", "Se", "Sb", "Te", "Te", "Sb", "Se", "Sb", "Te", "S", "W", "S", "S", "W", "S", "S", "W", "S", "S", "W", "S", "S", "W", "S", "S", "W", "S", "S", "W", "S"], "cell": [[8.384622, 0.0, 0.0], [-4.192311, 7.261295, 0.0], [0.0, 0.0, 27.721018]], "positions": [[-0.000123, -0.000225, 7.0], [0.000158, 2.420546, 8.732321], [2.096057, 1.209753, 10.524802], [0.000444, -0.001097, 12.313336], [0.00322, 2.423456, 14.051212], [-2.096189, 3.630393, 7.000126], [-2.096394, 6.050787, 8.732972], [-0.000741, 4.840369, 10.524578], [-2.095604, 3.631741, 12.31164], [-2.097383, 6.051084, 14.052631], [4.192489, 0.000211, 7.000121], [4.192313, 2.420004, 8.731934], [6.288325, 1.209745, 10.52523], [4.192369, 0.00027, 12.311893], [4.189127, 2.418469, 14.043526], [2.09623, 3.630402, 7.000138], [2.09633, 6.051168, 8.732083], [4.193362, 4.841809, 10.524897], [2.095224, 3.629906, 12.311864], [2.09751, 6.049515, 14.051926], [4.50191, 2.591328, 20.721018], [5.102124, 4.320973, 19.155988], [4.504863, 2.591654, 17.600961], [0.907783, 6.739541, 20.718457], [5.699438, 1.206772, 19.15787], [0.905113, 6.742246, 17.588574], [1.508155, 3.628237, 20.71779], [2.106914, 5.357364, 19.151861], [1.509483, 3.628326, 17.583988], [2.10661, 0.515973, 20.718581], [2.705079, 2.244711, 19.154921], [2.107268, 0.518298, 17.585068], [-1.485842, 4.665154, 20.7196], [-0.889397, 6.39394, 19.153007], [-1.485469, 4.661497, 17.586708], [-0.886666, 1.552687, 20.719188], [-0.288226, 3.280806, 19.153129], [-0.891046, 1.550333, 17.590888], [3.902665, 5.70318, 20.718194], [0.310811, 0.169743, 19.152671], [3.90407, 5.702238, 17.585031]]}}, "run_times": ["r²SCAN+rVV10 relaxation of a free sheet in VASP, on 8×8 k-points (5 atoms): 935 s on 16 vCPUs (AMD EPYC).", "r²SCAN and HSE06 bands of a free sheet in VASP, on 12×12 k-points (5 atoms): 254 s on 16 vCPUs (AMD EPYC).", "r²SCAN bands of a free sheet with spin–orbit coupling in VASP, on 24×24 k-points (5 atoms): 372 s on 16 vCPUs (AMD EPYC).", "r²SCAN+rVV10 relaxation of a free sheet in VASP, on 10×10 k-points (3 atoms): 177 s on 16 vCPUs (AMD EPYC).", "r²SCAN and HSE06 bands of a free sheet in VASP, on 18×18 k-points (3 atoms): 328 s on 16 vCPUs (AMD EPYC).", "r²SCAN bands of a free sheet with spin–orbit coupling in VASP, on 36×36 k-points (3 atoms): 400 s on 16 vCPUs (AMD EPYC).", "r²SCAN+rVV10 search for the stack's spacing in VASP, on 3×3 k-points (41 atoms): 1,295 s on 16 vCPUs (AMD EPYC).", "r²SCAN+rVV10 relaxation of the stack in VASP, on 3×3 k-points (41 atoms): 1,557 s on 16 vCPUs (Intel Xeon).", "r²SCAN+rVV10 energy and dipole of the stack in VASP, on 3×3 k-points (41 atoms): 723 s on 16 vCPUs (Intel Xeon).", "r²SCAN+rVV10 energy and dipole of the stack's lower sheet in VASP, on 3×3 k-points (20 atoms): 366 s on 16 vCPUs (AMD EPYC).", "r²SCAN+rVV10 energy and dipole of the stack's upper sheet in VASP, on 3×3 k-points (21 atoms): 488 s on 16 vCPUs (AMD EPYC)."]}